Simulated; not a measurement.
{"formula": "EuLu2O4", "space_group": "Pnma", "property": "electric field gradients and quadrupole couplings", "method": {"name": "r²SCAN", "program": "dft", "known_error": "In our tests on 74 crystals, none a known magnet or with a U, 83 quadrupole couplings lay typically 10% from the measured ones, but small ones can be far off, and in four salts with nearly degenerate d orbitals Fe's Mössbauer splittings were mostly 1.6 to 3 times too large."}, "notes": ["The gradients are for atoms at rest. Vzz is the tensor's principal value of largest size. A coupling is the size of eQVzz/h, for the isotope's tabulated quadrupole moment Q (Stone, IAEA, INDC(NDS)-0833, 2021). A site's number counts its element's sites in the structure's order.", "Spin–orbit coupling is left out, which can move the gradients at and beside Eu and Lu. In our tests it moved some heavy elements' by next to nothing, and Bi's in Bi₂Se₃ by over half.", "We haven't compared a gradient at Eu with measurement, so the known error doesn't cover it.", "The gradients are those of the magnetic state, whose order, uneven filling of the orbitals or slight distortion can give a site a gradient or an asymmetry that the structure's symmetry forbids. Where it makes a site's atoms differ, the largest is given. An NQR line leaves out the hyperfine field of that order, which would split it.", "The remaining notes are on the crystal's structure and ground state.", "r²SCAN can make the volume of a compound of divalent Eu 5% too small.", "r²SCAN puts europium's filled 4f states too high, so the real gap may be much wider than r²SCAN's.", "r²SCAN can choose the wrong magnetic order, or give one to a crystal that really has none."], "caution": "Some of these results are doubtful; see the notes after them.", "values": {"sites": {"Eu": {"Vzz_1e21_V_per_m2": -5.05, "asymmetry": 0.79, "isotope": "151Eu", "quadrupole_coupling_size_MHz": 110, "highest_NQR_line_MHz": 30.2}, "Lu1": {"Vzz_1e21_V_per_m2": 15.1, "asymmetry": 0.63, "isotope": "175Lu", "quadrupole_coupling_size_MHz": 1275, "highest_NQR_line_MHz": 262}, "Lu2": {"Vzz_1e21_V_per_m2": -8.27, "asymmetry": 0.96, "isotope": "175Lu", "quadrupole_coupling_size_MHz": 698, "highest_NQR_line_MHz": 135}, "O1": {"Vzz_1e21_V_per_m2": -1.64, "asymmetry": 0.71, "Vzz_axis": "towards a neighbouring Lu", "isotope": "17O", "quadrupole_coupling_size_MHz": 1.02, "highest_NQR_line_MHz": 0.283}, "O2": {"Vzz_1e21_V_per_m2": -1.85, "asymmetry": 0.54, "Vzz_axis": "towards a neighbouring Lu", "isotope": "17O", "quadrupole_coupling_size_MHz": 1.14, "highest_NQR_line_MHz": 0.327}, "O3": {"Vzz_1e21_V_per_m2": -0.74, "asymmetry": 0.69, "Vzz_axis": "at 22° to its shortest bond (to Lu)", "isotope": "17O", "quadrupole_coupling_size_MHz": 0.455, "highest_NQR_line_MHz": 0.127}, "O4": {"Vzz_1e21_V_per_m2": 2.2, "asymmetry": 0.6, "Vzz_axis": "at 90° to its shortest bond (to Lu)", "isotope": "17O", "quadrupole_coupling_size_MHz": 1.36, "highest_NQR_line_MHz": 0.385}}}, "structure": {"cell": {"a": 9.891, "b": 3.322, "c": 11.713}, "sites": [["Eu", "4c", 0.2468, 0.25, 0.151], ["Lu", "4c", 0.0749, 0.25, 0.3882], ["Lu", "4c", 0.0784, 0.25, 0.8908], ["O", "4c", 0.077, 0.25, 0.5768], ["O", "4c", 0.2899, 0.25, 0.8285], ["O", "4c", 0.3756, 0.25, 0.5209], ["O", "4c", 0.4824, 0.25, 0.2832]], "relaxed_in": "r²SCAN", "starting_structure": "a calculated one from the Materials Project"}, "ground_state": {"method": "r²SCAN", "program": "dft", "energy_above_hull_meV_per_atom": 0, "magnetic_order": "antiferromagnetic", "kind_of_order_is_decided_in_this_method": false}, "notes_on_the_results": {"notes": ["By Löwdin's projections, O1's p orbital along the axis of Vzz holds 1.68 electrons, and the two across it 1.65 each on average; O2's p orbital along the axis of Vzz holds 1.68 electrons, and the two across it 1.65 each on average; O4's p orbital along the axis of Vzz holds 1.63 electrons, and the two across it 1.67 each on average. These counts move charge from anions to cations, so they compare only between sites with like neighbours, and to about 0.03 electron. In our tests an imbalance of under 0.2 electron followed the gradient poorly.", "Where the asymmetry is near 1, Vzz's sign and axis say little.", "The remaining notes are on the crystal's structure and ground state.", "The magnetic order is undecided, since the lowest states are too close to rank with confidence.", "The gap depends on the order: in r²SCAN and on the same k-points, another state, with a net moment of 7.0 μB per formula unit, has a gap that is 0.11 eV narrower."]}, "run_times": {"this_property": ["r²SCAN single point with electric field gradients (28 atoms, 108 k-points, spin-polarised): 2.5 min on 16 vCPUs (AMD EPYC).", "r²SCAN single point (28 atoms, 108 k-points, spin-polarised): 2.4 min on 16 vCPUs (AMD EPYC).", "Together these used 79 vCPU-minutes."]}}